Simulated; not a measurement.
{"formula": "BaIrCuGa2", "space_group": "P4/mmm", "property": "optical response and colour of a metal", "method": {"name": "r²SCAN", "program": "dft", "known_error": "In our tests on 21 metals, its reflectance near 633 nm missed the measured one by 4 percentage points in the median, but by 19 to 28 in copper, TiN and AuAl₂, and in an earlier test by 38 in VN."}, "notes": ["The spectrum is that of independent particles, without local fields or spin–orbit coupling. The free electrons' damping isn't calculated, but taken as 0.1 eV. The transitions between bands are smeared by 0.1 eV, and their lifetimes, which would smooth peaks and dips, are left out.", "A reflectance is a flat surface's at normal incidence, and the colour is that of its mirror reflection in daylight. They and ε are means over polarisations. The film is free-standing and has that mean ε, and the sunlight is AM1.5G. The sphere is far smaller than the wavelength, and a value for a range is a mean over photon energy.", "r²SCAN puts the filled d bands of Cu too high, so any transitions from them begin too low, in a true metal by some tenths of an eV.", "The lowest plasmon is taken as the first energy at which ε₁ rises through zero with an ε₂ under 2, or under 5 if that zero is sharp. The strongest peak of energy loss can lie far higher. Over 8 eV ε₁ often grazes zero, so the plasmon can be many eV wide, and another zero could have counted. Its energy hasn't been tested against measurement."], "values": {"unscreened_plasma_energy_of_free_electrons_eV": 2.86, "least_unscreened_plasma_energy_over_polarisations_eV": 2.53, "polarisation_of_plasmon_and_onset": "across c", "lowest_plasmon_eV": 12.25, "interband_onset_eV": null, "reflectance_percent": {"450 nm": 44, "550 nm": 40, "633 nm": 39, "650 nm": 38}, "permittivity_at_633_nm": {"ε1": 13, "ε2": 10}, "interband_ε2": {"0.5 eV": 3.1, "0.75 eV": 2.2, "1 eV": 1.9, "1.25 eV": 2.5, "1.5 eV": 5.6, "2 eV": 10, "3 eV": 16, "5 eV": 9.9}, "colour_CIELAB": {"L*": 69, "a*": 0, "b*": -4, "C*": 4}, "sunlight_absorbed_by_an_opaque_piece_percent": 62, "daylight_through_a_10_nm_film_percent": 33, "width_of_hyperbolic_range_eV": 0.0, "absorption_of_a_small_sphere_in_water_um2_per_um3": {"400 to 700 nm": 8.9, "700 to 1350 nm": 2.7}, "mean_interband_ε2_from_800_to_2500_nm": 2.8}, "structure": {"cell": {"a": 4.737, "c": 5.072}, "sites": [["Ba", "1a", 0, 0, 0], ["Ir", "1d", 0.5, 0.5, 0.5], ["Cu", "1c", 0.5, 0.5, 0], ["Ga", "2e", 0, 0.5, 0.5]], "relaxed_in": "r²SCAN", "starting_structure": "a calculated one from the Alexandria database"}, "ground_state": {"method": "r²SCAN", "program": "dft", "energy_above_hull_meV_per_atom": 75, "magnetic_order": "none"}, "notes_on_the_results": {"notes": ["The free electrons' plasma energy is 2.86 eV (3.0 across c and 2.5 along c). The plasmon is given for light polarised across c, where the crystal conducts best. That polarisation's ε₁ first rises through zero at 0.78 eV, but with an ε₂ of 4.4 that is too damped to count as a plasmon. With such a loss a zero counts only if its width is under a fifth of its energy, and this one's width is 0.21 eV, which depends on the assumed damping. The lowest zero that is sharp, or has little loss, is the plasmon at 12.25 eV. By axis, the lowest plasmons are: none under 8 eV (a zero at 0.78 eV is too damped) across c and 0.85 eV along c.", "Up to 8 eV, the mean ε₂ of the transitions between bands has a local peak of 17 at 2.9 eV. For light polarised across c, the ε₂ of the transitions between bands is already over 1 at 0.3 eV, the lowest energy that is looked at, so no onset is given. A clear window, in which it stays under 1 just above the plasmon, is looked for only where the plasmon lies under 5 eV.", "At 633 nm, by axis, ε is 14 + 13i across c and 11 + 4.8i along c. Depending on the polarisation, it reflects 42% across c and 31% along c, a contrast of 11 points.", "Between 0.5 and 5 eV, a small sphere of it in water absorbs with its most prominent peak at 0.74 eV, where its cross-section for each volume is 19 μm² per μm³ and ε is −3.6 + 2.9i for the polarisation that absorbs most. By 5 eV that cross-section has risen further, to 54. The sphere's plasmon needs ε₁ near −3.5 and a small ε₂.", "From 3.93 eV to 4.61 eV, ε₁ is negative for one polarisation and positive for another, and that is the widest of several such stretches. But to count as hyperbolic it has to be larger in size than ε₂ in both, and no such range is 0.05 eV wide. Within that stretch it comes nearest at 4.36 eV, where ε is −1.2 + 10i across c and 2.1 + 11i along c."]}, "run_times": {"this_property": ["r²SCAN single point with independent-particle optics (5 atoms, 500 k-points, 80 bands, k·p interpolation between the k-points): 40 s on 4 vCPUs (AMD EPYC)."]}}